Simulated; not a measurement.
{"formula": "Er5Au2Bi", "space_group": "I4/mcm", "property": "surface energy and work function", "of": {"face": "(1 0 1)", "terminations": ["Er, with Er at 0.10 Å and Er at 0.20 Å beneath it as cut", "Au, with Er at 0.46 Å beneath it as cut"]}, "method": {"name": "r²SCAN on a slab", "program": "our DFT code", "known_error": "In our r²SCAN tests, work functions were 0.2 eV too low on average and up to 0.7 (37 faces of 16 crystals), and five elements' mean surface energies within 21% of measurement; compounds' are untested."}, "notes": ["The surface stress is rough: in our test on one face of a metal, it went from 0.8 to 1.9 N/m with the mesh and the thickness.", "The cut breaks 14.8 Er–Er (3.50 to 3.78 Å), 11.5 Er–Au (2.96 to 3.11 Å), 8.2 Er–Bi (3.23 to 3.36 Å) and 1.6 Au–Au (3.14 Å) bonds per nm², for the two new faces together.", "The slab's two sides differ, so its energy and stress are their means, and any pair of numbers is in the order of the terminations.", "The slab is bare and stoichiometric. A learned potential (PET-OMat) chose its cut and starting positions, from which r²SCAN relaxed it, with its middle held. A reconstruction may have been missed, and no other thickness was tried.", "The values leave out spin–orbit coupling.", "The remaining notes are on the crystal's structure and ground state.", "Er is calculated as trivalent, with its 4f electrons held in the core, so their moment and levels are left out. Its PAW file is pslibrary's, regenerated with an added f projector that was set by agreement with VASP.", "The ground state's values with spin–orbit coupling are our DFT code's without it, plus the changes that VASP finds in r²SCAN, since our DFT code can't add it with our PAW files that hold 4f electrons in the core."], "structure": {"cell": {"a": 8.022, "c": 12.921}, "sites": [["Er", "4c", 0, 0, 0], ["Er", "16l", 0.154, 0.654, 0.1395], ["Au", "8h", 0.3615, 0.8615, 0], ["Bi", "4a", 0, 0, 0.25]], "relaxed_in": "r²SCAN", "starting_structure": "a calculated one from the Materials Project", "slab": {"atoms": 32, "thickness_A": 13.6, "surface_cell": {"a": 8.02, "b": 8.6, "gamma": 117.8}}}, "values": {"mean_surface_energy_J_per_m2": 1.25, "work_function_eV": [3.05, 3.48], "mean_tensile_surface_stress_averaged_over_directions_N_per_m": 0.6, "outer_atoms_move_out_from_slab_middle_A": [{"Er": -0.24}, {"Au": -0.37}]}, "ground_state": {"method": "r²SCAN", "program": "our DFT code", "energy_above_hull_meV_per_atom": 12, "magnetic_order_without_4f_moments": "none"}, "notes_on_the_results": {"notes": ["Another cut of this face gives 1.24 J/m², as the mean of its two sides.", "Another cut of this face gives 1.23 J/m²."]}, "run_times": {"this_property": ["The learned potential PET-OMat, first guess at the structure, which DFT may not use (16 atoms): 9 s on 4 vCPUs (AMD EPYC).", "The learned potential PET-OMat, screening and relaxations of candidate slabs, 3 runs (at most 112 atoms): from 59 s (1 face) to 2.8 min (13 faces) on 16 vCPUs (AMD EPYC), summing to 4.8 min.", "Our DFT code, r²SCAN relaxation in a fixed cell, 7 runs (cell with vacuum): from 49 s (32 atoms, 25 k-points, 5 steps) to 8.2 min (64 atoms, 15 k-points, 6 steps) on 16 vCPUs (Intel Xeon), summing to 22 min.", "Our DFT code, r²SCAN single point, 13 runs: from 47 s (16 atoms, 539 k-points) to 19 min (64 atoms, 28 k-points, cell with vacuum) on 16 vCPUs (Intel Xeon), summing to 59 min.", "Together these used 23 vCPU-hours.", "These runs were for 7 cuts of its faces together."]}}